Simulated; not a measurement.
{"formula": "Cu3NbSe2S2", "space_group": "Cmm2", "property": "Raman spectrum", "method": {"name": "harmonic modes at Γ, from force constants, Born charges and Raman tensors by perturbation theory in r²SCAN, with Placzek's formula for a powder's areas at 532 nm and 300 K, off resonance", "program": "The DFT code, with our own scripts for the modes, their symmetries and their areas", "known_error": "In our tests on 40 insulators, half of 110 measured Raman lines were met within 1.4%, and nine in ten within 7%; the line of largest area was the one that is measured strongest in 8 of 10 crystals (whose spectra we took from memory), and no efficiency was set against a measured one."}, "notes": ["Strongest means of largest area. Widths aren't calculated, and a narrow line may stand taller.", "Only a few kinds of bond are examined in naming a mode's motion, so it may also stretch others.", "Copper's filled 3d levels lie too high in r²SCAN, which often makes the gap far too narrow, so the electrons' response may be several times too large.", "Stability away from Γ wasn't calculated.", "The remaining notes are on the crystal's structure and ground state.", "r²SCAN puts Cu's and Ag's filled d levels too high, so such a compound's gap is typically 0.6 to 1.1 eV too narrow, and can close."], "caution": "Some of these results are doubtful; see the notes after them.", "values": {"lines_allowed_by_symmetry": 21, "strongest_line_cm-1": 290, "strongest_line_percent_of_area": 30, "strongest_line_efficiency_1e-9_per_cm_per_sr": 1500, "total_efficiency_1e-9_per_cm_per_sr": 5000, "lines": [{"frequency_cm-1": 81, "symmetry": "B1", "area_percent_of_strongest": "<1", "kinetic_energy_and_motion": "Cu 69%, Se 27%"}, {"frequency_cm-1": 83, "symmetry": "A2", "area_percent_of_strongest": 1, "kinetic_energy_and_motion": "Cu 74%, Se 20%"}, {"frequency_cm-1": 85, "symmetry": "B2", "area_percent_of_strongest": "<1", "kinetic_energy_and_motion": "Cu 84%"}, {"frequency_cm-1": 126, "symmetry": "B1", "area_percent_of_strongest": 16, "kinetic_energy_and_motion": "Cu 74%, Nb 17%"}, {"frequency_cm-1": 130, "symmetry": "A1", "area_percent_of_strongest": 19, "kinetic_energy_and_motion": "Cu 77%, Nb 19%"}, {"frequency_cm-1": 134, "symmetry": "B2", "area_percent_of_strongest": 16, "kinetic_energy_and_motion": "Cu 73%, Nb 23%"}, {"frequency_cm-1": 158, "symmetry": "A2", "area_percent_of_strongest": 16, "kinetic_energy_and_motion": "Se 78%, Cu 22%"}, {"frequency_cm-1": 158, "symmetry": "B1", "area_percent_of_strongest": 1, "kinetic_energy_and_motion": "Se 57%, Cu 38%"}, {"frequency_cm-1": 161, "symmetry": "B2", "area_percent_of_strongest": 2, "kinetic_energy_and_motion": "Se 62%, Cu 28%"}, {"frequency_cm-1": 161, "symmetry": "A1", "area_percent_of_strongest": 31, "kinetic_energy_and_motion": "Se 73%"}, {"frequency_cm-1": 168, "symmetry": "B1", "area_percent_of_strongest": 4, "kinetic_energy_and_motion": "Cu 53%, Se 39%"}, {"frequency_cm-1": 180, "symmetry": "A1", "area_percent_of_strongest": 11, "kinetic_energy_and_motion": "Cu 61%, Se 34%"}, {"frequency_cm-1": 183, "symmetry": "B2", "area_percent_of_strongest": 5, "kinetic_energy_and_motion": "Cu 61%, Nb 21%, S 18%"}, {"frequency_cm-1": 241, "symmetry": "B2", "area_percent_of_strongest": "<1", "kinetic_energy_and_motion": "S 85%; stretches Cu–S"}, {"frequency_cm-1": 253, "symmetry": "B1", "area_percent_of_strongest": "<1", "kinetic_energy_and_motion": "S 74%, Cu 23%; stretches Cu–S"}, {"frequency_cm-1": 259, "symmetry": "A1", "area_percent_of_strongest": 28, "kinetic_energy_and_motion": "S 82%; stretches Cu–S"}, {"frequency_cm-1": 261, "symmetry": "A2", "area_percent_of_strongest": 24, "kinetic_energy_and_motion": "S 95%; stretches Cu–S"}, {"frequency_cm-1": 290, "symmetry": "A1", "area_percent_of_strongest": 100, "kinetic_energy_and_motion": "Se 49%, Nb 27%, S 20%"}, {"frequency_cm-1": 327, "symmetry": "B1", "area_percent_of_strongest": "<1", "kinetic_energy_and_motion": "Nb 57%, Se 35%"}, {"frequency_cm-1": 417, "symmetry": "A1", "area_percent_of_strongest": 44, "kinetic_energy_and_motion": "S 77%, Nb 21%; stretches Nb–S"}, {"frequency_cm-1": 423, "symmetry": "B2", "area_percent_of_strongest": 7, "kinetic_energy_and_motion": "S 67%, Nb 31%; stretches Nb–S"}], "optical_modes_by_where_symmetry_allows_them": {"Raman": "3A2", "Raman and infrared": "6A1 + 6B1 + 6B2"}, "mean_electronic_permittivity": 6.56}, "structure": {"cell": {"a": 7.763, "b": 8.004, "c": 5.568}, "sites": [["Cu", "2a", 0, 0, 0], ["Cu", "4c", 0.25, 0.25, 0.4815], ["Nb", "2a", 0, 0, 0.4952], ["Se", "4d", 0.2585, 0, 0.7445], ["S", "4e", 0, 0.2344, 0.2519]], "relaxed_in": "r²SCAN", "starting_structure": "a calculated one from the Materials Project"}, "ground_state": {"method": "r²SCAN", "program": "dft", "energy_above_hull_meV_per_atom": 0, "magnetic_order": "none"}, "notes_on_the_results": {"notes": ["In the vibration at 290 cm⁻¹, with the largest move of an atom taken as 0.1 Å, the first-order changes of length include +0.02 Å for Nb–S (2.31 Å long), −0.02 to +0.07 Å for Cu–S (2.33 to 2.34 Å long), +0.15 Å for Nb–Se (2.44 Å long) and +0.05 Å for Cu–Se (2.46 to 2.48 Å long).", "With a least direct gap of only 2.07 eV in r²SCAN, the Raman strengths are rough, and in our test a gap of 1.2 eV gave ZnO the wrong strongest line. They grow fast as a gap narrows, so any error in the gap shows in them, and a laser of 2.33 eV that is near the real gap, or above it, gives other strengths, by resonance.", "Polar modes are given at their transverse frequencies, with only the Raman area that is scattered within about 15 cm⁻¹ of those. Their longitudinal and oblique waves scatter at other frequencies, up to 432 cm⁻¹, and are left out of the lines, the total and the shares."]}, "run_times": {"this_property": ["r²SCAN DFPT Γ-point phonons, permittivity and Born charges with their ground state (8 atoms, 96 k-points, further k-points of its own for the field's response): 42 s on 16 vCPUs (AMD EPYC).", "r²SCAN DFPT Raman tensors and χ⁽²⁾ with their ground state (8 atoms, 4×4×4 k-mesh, 6×6×6 k-mesh for the density and further k-points of its own for the field's response): 90 s on 16 vCPUs (AMD EPYC).", "Together these used 35 vCPU-minutes."]}}